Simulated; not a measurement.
{"formula": "BaPd2Sn3", "space_group": "C2/m", "property": "relaxed structure and formation energy", "method": {"name": "r²SCAN", "program": "dft", "known_error": "On alloys and other crystals with few anions or none in our tests, it missed measured formation enthalpies by 0.05 eV per atom and volumes by 1.5% on average. Its competing phases and elements may have used any of our builds. Put on one zero, their energies agreed within 0.13 meV per atom in nine of ten, but about one magnetic run in fifty ended in another state."}, "notes": ["A learned potential took the relaxation's first steps, and DFT finished it. No distortion of lower symmetry was looked for, except any that an order of spins or orbitals brings, so the crystal may be unstable against one.", "The values with spin–orbit coupling rest on a further run, with no atom moved. All the others leave it out.", "The hull is built from a list of measured and predicted phases of these elements, in the same method. Most of those were relaxed by a learned potential and then loosely by DFT, which in a few left the potential's cell as it was.", "In our tests the cohesive energies of 22 transition metals missed by 0.4 eV per atom on average, and a compound carries its elements' errors in proportion.", "The states at the Fermi level are averaged over about 0.1 eV.", "A label such as Ba1 counts that element's sites, in the structure's order.", "The formation energy is relative to bcc Ba, fcc Pd (ferromagnetic in r²SCAN, unlike the real metal; the moments lower that metal by about 10 meV per Pd atom) and grey Sn.", "Our list of phases has no other structure of this formula, so none was compared.", "r²SCAN puts grey tin, the reference for Sn, about 0.1 eV per atom too far below white tin, the metal (against the real difference in Mehl et al., arXiv:2010.07168). So a metal's formation energy can be about 0.1 eV too high for each Sn atom, as our fit to measured intermetallics also finds, with a wide scatter. That changes its energy above the hull only where elemental Sn is a competing phase."], "values": {"formation_energy_eV_per_atom": -0.611, "energy_above_hull_meV_per_atom": 67, "cohesive_energy_eV_per_atom": 3.95, "band_gap_eV": 0.0, "states_at_fermi_level_per_eV_per_atom": 0.4, "unenhanced_sommerfeld_coefficient_mJ_per_K2_per_mol_of_atoms": 0.95, "density_g_per_cm3": 7.97, "volume_Å3_per_atom": 24.52, "magnetic_order": "none", "formation_energy_with_spin_orbit_eV_per_atom": -0.607, "band_gap_with_spin_orbit_eV": 0.0, "states_at_fermi_level_with_spin_orbit_per_eV_per_atom": 0.41, "dimensions_of_bonding": 3, "is_polar": false, "nearest_neighbours_Å": {"Pd–Sn": 2.7, "Ba–Pd": 3.36, "Ba–Sn": 3.48}, "neighbours": {"Ba1": "6 Pd (2 at 3.36 and 4 at 3.53 Å) and 10 Sn (4 at 3.51, 2 at 3.75 and 4 at 3.95 Å)", "Ba2": "9 Sn at 3.48 to 3.82 Å and 6 Pd (2 at 3.64 and 4 at 3.67 Å) [2 more Sn at 4.11 to 4.17 Å]", "Pd1": "6 Sn at 2.77 to 2.87 Å and 3 Ba (1 at 3.36 and 2 at 3.64 Å)", "Pd2": "7 Sn at 2.70 to 2.90 Å, 1 Pd at 3.09 Å and 2 Ba at 3.67 Å", "Pd3": "5 Sn at 2.73 to 2.93 Å, 1 Pd at 3.09 Å and 4 Ba (2 at 3.53 and 2 at 3.67 Å)", "Sn1": "4 Pd (2 at 2.84 and 2 at 2.93 Å), 4 Sn at 3.09 Å and 4 Ba at 3.81 Å", "Sn2": "4 Pd (2 at 2.73 and 2 at 2.90 Å), 3 Sn (1 at 3.03 and 2 at 3.09 Å) and 3 Ba (1 at 3.48, 1 at 3.75 and 1 at 3.82 Å) [2 more Sn at 3.55 Å]", "Sn3": "4 Pd (1 at 2.70, 1 at 2.85 and 2 at 2.87 Å), 5 Sn (1 at 3.03, 2 at 3.18 and 2 at 3.51 Å) and 2 Ba at 3.55 Å [1 more Ba at 4.11 Å]", "Sn4": "4 Pd (1 at 2.77 and 3 at 2.87 Å), 1 Sn at 2.93 Å and 4 Ba (2 at 3.56 and 2 at 3.95 Å) [2 more Sn at 3.68 Å]", "Sn5": "4 Pd (1 at 2.74, 1 at 2.77 and 2 at 2.86 Å), 5 Sn (1 at 2.93, 2 at 3.18 and 2 at 3.55 Å) and 3 Ba (2 at 3.51 and 1 at 3.66 Å)"}, "lowest_mixture_of_other_formulas": [{"formula": "BaPdSn3", "space_group": "I4mm", "share_of_atoms": 0.417, "formation_energy_eV_per_atom": -0.674, "structure_is_from": "the Materials Project"}, {"formula": "BaPd2Sn2", "space_group": "P2_1/m", "share_of_atoms": 0.417, "formation_energy_eV_per_atom": -0.752, "structure_is_from": "OQMD"}, {"formula": "PdSn", "space_group": "Pnma", "share_of_atoms": 0.167, "formation_energy_eV_per_atom": -0.503, "structure_is_from": "the Materials Project"}], "energy_above_that_mixture_meV_per_atom": 67}, "structure": {"cell": {"a": 17.982, "b": 4.629, "c": 11.132, "beta": 107.69}, "sites": [["Ba", "2a", 0, 0, 0], ["Ba", "4i", 0.1564, 0, 0.7041], ["Pd", "4i", 0.1961, 0, 0.1125], ["Pd", "4i", 0.3567, 0, 0.5575], ["Pd", "4i", 0.4853, 0, 0.2309], ["Sn", "2d", 0, 0.5, 0.5], ["Sn", "4i", 0.0448, 0, 0.352], ["Sn", "4i", 0.2171, 0, 0.3767], ["Sn", "4i", 0.3333, 0, 0.0482], ["Sn", "4i", 0.3699, 0, 0.809]], "relaxed_in": "r²SCAN", "before_relaxation": {"source": "a calculated one from the Alexandria database", "space_group": "C2/m", "cell": {"a": 18.103, "b": 4.665, "c": 11.208, "beta": 107.5}, "sites": [["Ba", "2a", 0, 0, 0], ["Ba", "4i", 0.1575, 0, 0.7035], ["Pd", "4i", 0.1961, 0, 0.1149], ["Pd", "4i", 0.3573, 0, 0.5562], ["Pd", "4i", 0.4814, 0, 0.228], ["Sn", "2d", 0, 0.5, 0.5], ["Sn", "4i", 0.0435, 0, 0.3504], ["Sn", "4i", 0.2165, 0, 0.3791], ["Sn", "4i", 0.3315, 0, 0.0467], ["Sn", "4i", 0.372, 0, 0.809]]}}, "notes_on_the_results": {"notes": ["No lower state came from starting with parallel spins."]}, "run_times": {"relaxation_and_ground_state": ["The learned potential PET-MAD, first guess at the structure, which DFT may not use (18 atoms): 8 s on 4 vCPUs (AMD EPYC).", "r²SCAN single point (18 atoms, 24 k-points, spin-polarised): 56 s on 4 vCPUs (Intel Xeon).", "r²SCAN single point, 4 runs (18 atoms): from 16 s (96 k-points, spin-polarised, light settings) to 46 s (240 k-points) on 16 vCPUs (Intel Xeon), summing to 1.8 min.", "r²SCAN relaxation (18 atoms, 108 k-points, 7 steps): 39 s on 16 vCPUs (Intel Xeon).", "r²SCAN single point with band energies (18 atoms, 120 k-points, bands at 138 k-points): 34 s on 16 vCPUs (Intel Xeon).", "r²SCAN single point with density of states (18 atoms, 60 k-points, 480-point k-mesh for the density of states): 43 s on 16 vCPUs (Intel Xeon).", "r²SCAN+SOC single point with density of states (18 atoms, 60 k-points, 480-point k-mesh for the density of states): 87 s on 16 vCPUs (AMD EPYC).", "Together these used 87 vCPU-minutes."]}}